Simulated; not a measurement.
{"material": "amorphous In₃₈Al₂₃Si₂₀Sn₁₉ oxide", "nominal_atomic_percent": {"Al": 8.53, "In": 14.1, "O": 62.89, "Si": 7.42, "Sn": 7.05}, "how_its_cells_were_made": "The learned potential PET-MAD-S 1.6 cooled 6 melts of about 99 atoms (starting temperature 3000 to 4000 K) at 65 to 87 K/ps, with its pressure corrected to DFT's, to 45% of their starting temperature, and then to 300 K in a few ps. VASP, in r²SCAN+rVV10 without spin, then relaxed each glass's atoms and volume at 0 K. Springs kept the hot anions from pairing. So fast a quench leaves more disorder than a real glass has, and the composition may really crystallise or unmix.", "cell": "Number 5 of 6. One cell's values scatter about the glass's.", "atoms_in_the_cell": {"Al": 8, "In": 14, "O": 63, "Si": 8, "Sn": 7}, "structure": {"method": "A learned potential's quench, last relaxed in r²SCAN+rVV10 by our DFT code.", "cubic_cell_side_angstrom": 10.787, "positions_angstrom": {"Al": [[8.42, 6.75, 1.43], [5.45, 0.88, 7.55], [0.35, 7.11, 3.51], [3.04, 2.48, 8.85], [2.05, 3.08, 5.85], [8.13, 0.67, 7.43], [1.73, 8.97, 4.99], [0.55, 3.61, 2.89]], "In": [[2.53, 10.62, 7.43], [4.54, 4.11, 4.09], [6.15, 9.07, 8.88], [1.42, 4.92, 9.23], [4.02, 7.55, 3.48], [0.12, 2.02, 8.36], [10.31, 1.54, 5.19], [1.03, 10.74, 2.42], [0.29, 8.09, 0.5], [8.49, 0.12, 2.05], [5.36, 1.36, 1.79], [0.5, 8.18, 7.89], [7.72, 3.65, 6.65], [6.86, 0.34, 4.76]], "O": [[6.13, 3.84, 2.66], [4.52, 6.46, 7.18], [5.91, 4.41, 6.04], [9.36, 6.42, 10.72], [9.88, 10.39, 0.62], [9.22, 8.14, 6.94], [10.4, 3.86, 9.4], [9.26, 2.24, 7.01], [4.28, 5.71, 2.34], [1.47, 6.38, 7.74], [3.99, 5.44, 10.54], [9.86, 3.15, 2.13], [8.05, 2.2, 0.33], [2.85, 4.67, 5.35], [2.26, 9.06, 8.88], [7.17, 7.29, 8.68], [5.01, 0.64, 3.76], [0.28, 9.0, 3.89], [0.76, 3.09, 4.58], [5.6, 2.71, 10.73], [7.01, 7.79, 1.33], [1.98, 7.21, 2.59], [2.51, 3.2, 10.38], [4.91, 8.87, 10.72], [6.53, 10.49, 1.3], [3.98, 3.04, 1.97], [1.4, 6.48, 10.59], [6.9, 1.2, 8.82], [9.0, 10.76, 5.89], [4.86, 9.01, 2.49], [5.04, 6.19, 4.62], [4.51, 10.48, 8.71], [6.71, 10.21, 7.14], [1.99, 3.51, 7.76], [1.97, 1.03, 9.09], [6.78, 1.7, 6.33], [0.99, 9.57, 6.46], [9.41, 6.99, 4.56], [10.1, 0.56, 3.38], [3.38, 2.32, 4.82], [7.4, 3.65, 8.89], [1.81, 4.19, 1.75], [7.78, 9.66, 9.98], [4.17, 0.21, 6.17], [7.4, 1.63, 3.0], [8.79, 5.57, 7.67], [10.78, 5.31, 3.45], [8.27, 5.51, 2.73], [1.81, 9.51, 0.93], [3.48, 0.98, 0.72], [10.25, 8.77, 9.52], [1.24, 1.49, 6.5], [9.93, 7.57, 2.1], [1.18, 7.17, 5.16], [1.44, 1.92, 2.04], [4.45, 2.24, 7.97], [7.82, 9.55, 3.77], [3.36, 8.29, 5.33], [7.05, 6.85, 6.12], [8.76, 4.21, 4.92], [2.42, 10.57, 4.19], [7.32, 4.92, 0.51], [9.52, 0.38, 8.72]], "Si": [[6.99, 2.39, 9.9], [5.65, 6.01, 6.11], [2.6, 2.61, 1.14], [3.69, 0.72, 4.7], [5.9, 8.96, 1.28], [9.29, 10.05, 9.9], [9.24, 5.45, 4.05], [8.07, 7.03, 7.38]], "Sn": [[8.7, 4.97, 9.63], [9.29, 8.97, 4.99], [3.2, 10.1, 10.33], [2.64, 5.89, 1.21], [2.75, 6.45, 6.21], [5.33, 4.56, 0.89], [8.0, 3.44, 2.08]]}}, "density": {"method": "The volume that VASP's r²SCAN+rVV10 gave after the learned potential's quench.", "known_error": "It was 4% from the measured density (root mean square) in 45 oxide glasses and dense films.", "g_per_cm3": 5.14}, "thermal_conductivity": {"method": "Calculated by the harmonic theory of Allen and Feldman, in r²SCAN+rVV10 without spin, by our plane-wave PAW DFT code. That relaxed the cell's atoms again at its volume, to 0.003 eV/Å, and found its force constants by perturbation theory, at 500 eV and Γ. They were interpolated to 4×4×4 wavevectors, with the long-ranged forces of the Born charges. A mode's diffusivity sums its couplings to the others by the heat flux, and we gave that sum's delta function a Gaussian's standard deviation of 1.2 meV, which is four spacings of the lower half of the modes. The modes have Bose–Einstein statistics, and the structure is frozen at every temperature. Anharmonicity, the long free paths of sound waves, any electrons' heat and a film's interfaces are left out.", "known_error": "It usually reads low, and it failed its check on films. For about 55 bulk oxide glasses at room temperature, it gave a median 0.8 of the measured value, and 0.65 to 1.1 for eight in ten. About a quarter of those were measured as diffusivities, which we multiplied by our own heat capacities. For 19 oxide and nitride films the median was 0.8 too, but that range was 0.5 to 1.6, and it predicted the changes between one laboratory's films no better than assuming none. In–Zn and In–Ga–Zn oxides read 0.45 to 0.75, and no oxide of Hf or Zr could be checked. Other temperatures are nearly unchecked, and the cold values can be much lower still, as Si₃N₄'s was at 100 K.", "at_300_k_w_per_m_k": 0.71, "along_x_y_and_z_at_300_k_w_per_m_k": [0.757, 0.668, 0.706], "by_temperature_w_per_m_k": {"100 K": 0.368, "150 K": 0.5, "200 K": 0.595, "250 K": 0.662, "300 K": 0.71, "400 K": 0.771, "500 K": 0.805, "600 K": 0.825}}, "dielectric_response": {"method": "Perturbation theory in r²SCAN+rVV10 by our DFT code, on a shifted 2×2×2 mesh, with the ions' part from the harmonic modes at Γ. One soft mode can dominate that part in a cell.", "known_error": "These weren't themselves checked against measurements. In 356 oxide cells both constants were a median 2% above those of a method in VASP, whose static constant erred by about 25% against measured oxides. That one was 1.6 to 1.8 times too high for five of nine films with much La or Zr, and only 0.4 to 0.6 of the four highest measured constants, those of Nb₂O₅, SrTa₂O₆, LaLuO₃ and a bismuth borate.", "electronic_dielectric_constant": 3.52, "static_dielectric_constant": 12.1, "mean_born_charges_e": {"Al": 2.89, "In": 3.27, "O": -1.94, "Si": 3.3, "Sn": 3.82}}, "run_times": ["r²SCAN+rVV10 relaxation, perturbation theory with a field and Allen–Feldman sums in our DFT code (100 atoms): 471 s on 16 vCPUs (AMD EPYC)."]}